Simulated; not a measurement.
{"formula": "Sc5Ga2Si", "space_group": "I4/mcm", "property": "orbital make-up of the electronic states", "method": {"name": "r²SCAN, with Löwdin's projections of the states", "program": "our DFT code", "known_error": "In our tests on 61 crystals, our DFT code and VASP agreed within 0.05 eV on a centre and 1 point on a share nine times in ten, but another choice of orbitals often changes a share by 10 to 60% of itself, and typically moves a centre by 0.1 eV, or by 0.3 for an early metal's d and 0.7 for a metal's p."}, "notes": ["Our DFT code projects the states on free atoms' orbitals, made orthogonal by Löwdin's method, and our own script averages over energy, so counts and shares are approximate.", "A shell's centre is the mean energy of the middle 80% of its filled states, over all its element's atoms, and its marks are the means around their 10% and 90% points. Its count includes its share of the bonds, so a formally empty shell has one too.", "Energies are from the Fermi level, and states are counted down to −17 eV. A shell may have gaps between its marks, so its centre is a mean and needn't be a level. Weight in a distant band can pull a mark far out, and the centre too.", "Densities of states are of both spins, and are converged to about 5%, except beside narrow peaks and in dips. Those at the Fermi level are averaged over about 0.1 eV, so beside a steep edge they take in its tail.", "The rest of the states lies in shells that aren't named, such as most elements' outer s, or in no orbital, as between the atoms. Most metals' empty p shells aren't projected on, so their neighbours' counts and shares take in part of that weight.", "The d shell of Sc is wide enough to take in part of the neighbours' states, so its weight in the filled states and at the Fermi level can be too high."], "caution": "The crystal's structure or ground state is in some doubt; see the notes after the results.", "values": {"filled_shells": {"Sc 3d": {"electrons_per_atom": 1.8, "centre_eV": -1.5, "lower_mark_eV": -4.8, "upper_mark_eV": -0.2}, "Ga 4s": {"electrons_per_atom": 1.2, "centre_eV": -6.57, "lower_mark_eV": -8.2, "upper_mark_eV": -3.7}, "Ga 4p": {"electrons_per_atom": 2.7, "centre_eV": -2.08, "lower_mark_eV": -5.2, "upper_mark_eV": -0.8}, "Si 3p": {"electrons_per_atom": 3.5, "centre_eV": -2.45, "lower_mark_eV": -3.8, "upper_mark_eV": -1.1}}, "states_at_the_fermi_level_per_eV_per_atom": 0.81, "mean_states_per_eV_per_atom_in_ranges_from_the_fermi_level": {"−1.5 to 0 eV": 0.76, "−0.3 to 0 eV": 0.6, "0 to 0.3 eV": 1.16, "0 to 1.5 eV": 0.93}, "shares_at_the_fermi_level_percent": {"Sc 3d": 83, "Ga 4p": 7, "Si 3p": 1, "the rest": 9}, "states_at_the_fermi_level_per_eV_per_atom_of_its_element": {"Sc 3d": 1.08, "Ga 4s": 0.015, "Ga 4p": 0.22, "Si 3p": 0.061}}, "structure": {"cell": {"a": 7.186, "c": 12.574}, "sites": [["Sc", "4c", 0, 0, 0], ["Sc", "16l", 0.1648, 0.6648, 0.1494], ["Ga", "8h", 0.3712, 0.8712, 0], ["Si", "4a", 0, 0, 0.25]], "relaxed_in": "r²SCAN", "starting_structure": "a calculated one from the Alexandria database"}, "ground_state": {"method": "r²SCAN", "program": "our DFT code", "energy_above_hull_meV_per_atom": 49, "magnetic_order": "ferromagnetic", "kind_of_order_is_decided_in_this_method": false}, "notes_on_the_results": {"notes": ["Within 1.5 eV of the Fermi level the density of states, per eV and atom and averaged over about 0.1 eV, is highest (1.57) at +0.45 eV. It stays above half of that from −0.03 to +0.88 eV. Within 1.5 eV of the Fermi level it is lowest (0.30) at +1.35 eV.", "The remaining notes are on the crystal's structure and ground state.", "The magnetic order is undecided, since the lowest states are too close to rank with confidence. DFT often gives a metal weak moments that the real one lacks, so this one's may not be real."]}, "run_times": {"this_property": ["Our DFT code, r²SCAN single point with density of states (16 atoms, 6×6×6 k-mesh, 11×11×11 k-mesh for the density of states, spin-polarised): 1.8 min on 16 vCPUs (Intel Xeon)."]}}